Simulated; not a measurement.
{"formula": "Mg12In5Ga2", "space_group": "C2/m", "property": "orbital make-up of the electronic states", "method": {"name": "r²SCAN, with Löwdin's projections of the states", "program": "our DFT code", "known_error": "In our tests on 61 crystals, our DFT code and VASP agreed within 0.05 eV on a centre and 1 point on a share nine times in ten, but another choice of orbitals often changes a share by 10 to 60% of itself, and typically moves a centre by 0.1 eV, or by 0.3 for an early metal's d and 0.7 for a metal's p."}, "notes": ["Our DFT code projects the states on free atoms' orbitals, made orthogonal by Löwdin's method, and our own script averages over energy, so counts and shares are approximate.", "A shell's centre is the mean energy of the middle 80% of its filled states, over all its element's atoms, and its marks are the means around their 10% and 90% points. Its count includes its share of the bonds, so a formally empty shell has one too.", "Energies are from the Fermi level, and states are counted down to −17 eV. A shell may have gaps between its marks, so its centre is a mean and needn't be a level. Weight in a distant band can pull a mark far out, and the centre too.", "Densities of states are of both spins, and are converged to about 5%, except beside narrow peaks and in dips. Those at the Fermi level are averaged over about 0.1 eV, so beside a steep edge they take in its tail.", "These states are calculated without spin–orbit coupling, which would split In 5p."], "caution": "Some of these results are doubtful; see the notes after them.", "structure": {"cell": {"a": 15.628, "b": 9.787, "c": 5.763, "beta": 104.97}, "sites": [["Mg", "4i", 0.0975, 0, 0.5144], ["Mg", "4i", 0.452, 0, 0.2239], ["Mg", "8j", 0.0975, 0.2581, 0.1455], ["Mg", "8j", 0.1927, 0.2607, 0.7105], ["In", "2a", 0, 0, 0], ["In", "4i", 0.204, 0, 0.058], ["In", "4i", 0.3015, 0, 0.6346], ["Ga", "4h", 0, 0.2503, 0.5]], "relaxed_in": "r²SCAN", "starting_structure": "a calculated one from the Alexandria database"}, "values": {"filled_shells": {"In 5s": {"electrons_per_atom": 1.5, "centre_eV": -5.43, "lower_mark_eV": -8.1, "upper_mark_eV": -1.5}, "In 5p": {"electrons_per_atom": 3.0, "centre_eV": -2.78, "lower_mark_eV": -6.2, "upper_mark_eV": -0.6}, "Ga 4s": {"electrons_per_atom": 1.7, "centre_eV": -6.17, "lower_mark_eV": -8.0, "upper_mark_eV": -2.2}, "Ga 4p": {"electrons_per_atom": 3.4, "centre_eV": -2.43, "lower_mark_eV": -5.0, "upper_mark_eV": -0.6}}, "states_at_the_fermi_level_per_eV_per_atom": 0.33, "mean_states_per_eV_per_atom_in_ranges_from_the_fermi_level": {"−1.5 to 0 eV": 0.37, "−0.3 to 0 eV": 0.36, "0 to 0.3 eV": 0.33, "0 to 1.5 eV": 0.39}, "shares_at_the_fermi_level_percent": {"In 5p": 36, "Ga 4p": 14, "In 5s": 8, "Ga 4s": 2, "the rest": 41}, "states_at_the_fermi_level_per_eV_per_atom_of_its_element": {"In 5s": 0.097, "In 5p": 0.45, "Ga 4s": 0.062, "Ga 4p": 0.44}}, "ground_state": {"method": "r²SCAN", "program": "our DFT code", "energy_above_hull_meV_per_atom": 76, "magnetic_order": "none"}, "notes_on_the_results": {"notes": ["Within 1.5 eV of the Fermi level the density of states, per eV and atom and averaged over about 0.1 eV, is highest (0.44) at the upper end of that range. Within 1.5 eV of the Fermi level it is lowest (0.32) at −0.40 eV.", "The rest of the states lies in shells that aren't named, such as most elements' outer s, or in no orbital, as between the atoms. At the Fermi level it is so large that the named shells are a poor description. Most metals' empty p shells aren't projected on, so their neighbours' counts and shares take in part of that weight."]}, "run_times": {"this_property": ["Our DFT code, r²SCAN single point with density of states (19 atoms, 175 k-points, 768-point k-mesh for the density of states): 2.6 min on 16 vCPUs (Intel Xeon)."]}}